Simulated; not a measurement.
{"formula": "NiRh2Pt9", "space_group": "P4/mmm", "property": "electric field gradients and quadrupole couplings", "method": {"name": "r²SCAN", "program": "our DFT code", "known_error": "In our tests on 74 crystals, none a known magnet or with a U, 83 quadrupole couplings lay typically 10% from the measured ones, but small ones can be far off, and in four salts with nearly degenerate d orbitals Fe's Mössbauer splittings were mostly 1.6 to 3 times too large."}, "notes": ["The gradients are for atoms at rest. Vzz is the tensor's principal value of largest size. A coupling is the size of eQVzz/h, for the isotope's tabulated quadrupole moment Q (Stone, IAEA, INDC(NDS)-0833, 2021). A site's number counts its element's sites in the structure's order. The gradients are calculated with harder PAW data than usual, which can change the gradients at elements other than Pt by about a tenth.", "Spin–orbit coupling is left out, which can move the gradients at and beside Pt. In our tests it moved some heavy elements' by next to nothing, and Bi's in Bi₂Se₃ by over half.", "The gradient at Ni is less sure than the known error says. In our repeats of gradients over 0.3 × 10²¹ V/m² that passed our other checks, our DFT code's and VASP's sizes differed by over a quarter at 17 of 48 sites of Ni and 12 of 44 of Ir, against 4% of all others.", "The gradients are those of the magnetic state, whose order, uneven filling of the orbitals or slight distortion can give a site a gradient or an asymmetry that the structure's symmetry forbids. Where it makes a site's atoms differ, the largest is given. An NQR line leaves out the hyperfine field of that order, which would split it.", "The remaining notes are on the crystal's structure and ground state.", "The magnetic orders were compared without spin–orbit coupling, which is strong on Rh, and can change which is lowest.", "r²SCAN can give a metal moments that are too large, or that the real one lacks, and can choose the wrong order."], "caution": "Some of these results are doubtful; see the notes after them.", "structure": {"cell": {"a": 3.889, "c": 11.72}, "sites": [["Ni", "1a", 0, 0, 0], ["Rh", "2g", 0, 0, 0.3308], ["Pt", "1c", 0.5, 0.5, 0], ["Pt", "2e", 0, 0.5, 0.5], ["Pt", "2h", 0.5, 0.5, 0.3312], ["Pt", "4i", 0, 0.5, 0.1626]], "relaxed_in": "r²SCAN", "starting_structure": "a calculated one from the Alexandria database"}, "values": {"sites": {"Ni": {"Vzz_1e21_V_per_m2": -4.73, "asymmetry": 0.0, "isotope": "61Ni", "quadrupole_coupling_size_MHz": 18.5, "highest_NQR_line_MHz": 9.26}, "Rh": {"Vzz_1e21_V_per_m2": -0.68, "asymmetry": 0.0}}}, "ground_state": {"method": "r²SCAN", "program": "our DFT code", "energy_above_hull_meV_per_atom": 11, "magnetic_order": "ferromagnetic"}, "notes_on_the_results": {"notes": ["At Pt2, a coarser mesh of k-points changes the gradient by 5%.", "At Pt3, a coarser mesh of k-points changes the gradient by 24%.", "By Löwdin's projections, Pt1's d orbitals hold 8.94 electrons, and dxy + dx²−y² − (dxz + dyz)/2 − dz² is +0.08, with z along the axis of Vzz; Pt2's d orbitals hold 8.91 electrons, and dxy + dx²−y² − (dxz + dyz)/2 − dz² is +0.04, with z along the axis of Vzz; Pt4's d orbitals hold 8.93 electrons, and dxy + dx²−y² − (dxz + dyz)/2 − dz² is +0.06, with z along the axis of Vzz. These counts move charge from anions to cations, so they compare only between sites with like neighbours, and to about 0.03 electron. A positive imbalance makes Vzz more positive, but uneven p orbitals, which aren't counted, often outweigh it.", "The gradient at Pt1, Pt2, Pt3 and Pt4 is what is left of large parts that cancel. In our repeats of gradients over 0.3 × 10²¹ V/m² that passed our other checks, our DFT code's and VASP's sizes differed by over a quarter at 3 of 36 sites of Pd and 12 of 55 of Pt.", "At Ni and Rh, a coarser mesh of k-points may change the gradient by up to a quarter, or by 0.04 × 10²¹ V/m² where it is small."]}, "run_times": {"this_property": ["Our DFT code, r²SCAN single point with electric field gradients, 2 runs (12 atoms, spin-polarised, 800 eV cutoff): 93 s (486 k-points) and 2.6 min (1,024 k-points) on 16 vCPUs (AMD EPYC).", "Our DFT code, r²SCAN single point (12 atoms, 486 k-points, spin-polarised): 68 s on 16 vCPUs (AMD EPYC).", "Together these used 85 vCPU-minutes."]}}